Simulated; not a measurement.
{"formula": "Y3Au4Ga7", "space_group": "C2/m", "property": "optical response and colour of a metal", "method": {"name": "r²SCAN", "program": "dft", "known_error": "In our tests on 21 metals, its reflectance near 633 nm missed the measured one by 4 percentage points in the median, but by 19 to 28 in copper, TiN and AuAl₂, and in an earlier test by 38 in VN."}, "notes": ["The spectrum is that of independent particles, without local fields or spin–orbit coupling. The free electrons' damping isn't calculated, but taken as 0.1 eV. The transitions between bands are smeared by 0.1 eV, and their lifetimes, which would smooth peaks and dips, are left out.", "A reflectance is a flat surface's at normal incidence, and the colour is that of its mirror reflection in daylight. They and ε are means over polarisations. The film is free-standing and has that mean ε, and the sunlight is AM1.5G. The sphere is far smaller than the wavelength, and a value for a range is a mean over photon energy.", "r²SCAN puts the filled d bands of Au too high, so any transitions from them begin too low, in a true metal by some tenths of an eV.", "The lowest plasmon is taken as the first energy at which ε₁ rises through zero with an ε₂ under 2, or under 5 if that zero is sharp. The strongest peak of energy loss can lie far higher. Over 8 eV ε₁ often grazes zero, so the plasmon can be many eV wide, and another zero could have counted. Its energy hasn't been tested against measurement."], "structure": {"cell": {"a": 16.057, "b": 4.305, "c": 9.695, "beta": 127.28}, "sites": [["Y", "2a", 0, 0, 0], ["Y", "4i", 0.3129, 0, 0.3102], ["Au", "4i", 0.1364, 0, 0.4085], ["Au", "4i", 0.3483, 0, 0.9789], ["Ga", "2c", 0, 0, 0.5], ["Ga", "4i", 0.1502, 0, 0.8715], ["Ga", "4i", 0.3295, 0, 0.7004], ["Ga", "4i", 0.4945, 0, 0.701]], "relaxed_in": "r²SCAN", "starting_structure": "a calculated one from the Alexandria database"}, "values": {"unscreened_plasma_energy_of_free_electrons_eV": 3.89, "least_unscreened_plasma_energy_over_polarisations_eV": 2.99, "polarisation_of_plasmon_and_onset": "in the direction in which the crystal conducts best", "lowest_plasmon_eV": 14.2, "interband_onset_eV": null, "reflectance_percent": {"450 nm": 55, "550 nm": 62, "633 nm": 66, "650 nm": 67}, "permittivity_at_633_nm": {"ε1": -11, "ε2": 24}, "interband_ε2": {"0.5 eV": 75, "0.75 eV": 60, "1 eV": 51, "1.25 eV": 47, "1.5 eV": 35, "2 eV": 22, "3 eV": 12, "5 eV": 7.7}, "plasmonic_quality_−ε1/ε2_at_633_nm": 0.47, "colour_CIELAB": {"L*": 83, "a*": 1, "b*": 6, "C*": 6}, "sunlight_absorbed_by_an_opaque_piece_percent": 35, "daylight_through_a_10_nm_film_percent": 22, "width_of_hyperbolic_range_eV": 0.0, "absorption_of_a_small_sphere_in_water_um2_per_um3": {"400 to 700 nm": 16, "700 to 1350 nm": 3.5}, "mean_interband_ε2_from_800_to_2500_nm": 52}, "ground_state": {"method": "r²SCAN", "program": "dft", "energy_above_hull_meV_per_atom": 2, "magnetic_order": "none"}, "notes_on_the_results": {"notes": ["The free electrons' plasma energy is 3.89 eV (4.6 along b, 3.9 at 8° from c and 3.0 nearly perpendicular to the bc plane). The plasmon is given for light polarised in the direction in which the crystal conducts best. That polarisation's ε₁ first rises through zero at 0.95 eV, but with an ε₂ of 44 that is too damped to count as a plasmon. The lowest zero that is sharp, or has little loss, is the plasmon at 14.20 eV.", "For light polarised in the direction in which the crystal conducts best, the ε₂ of the transitions between bands is already over 1 at 0.3 eV, the lowest energy that is looked at, so no onset is given. A clear window, in which it stays under 1 just above the plasmon, is looked for only where the plasmon lies under 5 eV.", "At 633 nm, depending on the polarisation, the reflectance runs from 65 to 68%, a contrast of 3 points.", "The absorption of a small sphere of it in water has no strong, clear peak between 0.5 and 5 eV, but rises to 69 μm² per μm³ by 5 eV. The sphere's plasmon needs ε₁ near −3.5 and a small ε₂.", "From 0.31 eV to 1.24 eV, ε₁ is negative for one polarisation and positive for another. But to count as hyperbolic it has to be larger in size than ε₂ in both, and no such range is 0.05 eV wide. Within that stretch it comes nearest at 0.98 eV, where ε is −22 + 64i at 10° from c and 17 + 50i nearly perpendicular to the bc plane."]}, "run_times": {"this_property": ["r²SCAN single point with independent-particle optics (14 atoms, 240 k-points, 120-point k-mesh for the optics, 195 bands, k·p interpolation between the k-points): 83 s on 16 vCPUs (AMD EPYC)."]}}